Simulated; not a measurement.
{"property": "segregation of a dopant, solute or vacancy to a planar fault", "host": "Cu", "host_structure": "fcc", "fault": "extrinsic stacking fault on (1 1 1)", "guest": "Cl on a site of Cu", "series": ["Guests on sites of Cu at the extrinsic stacking fault on (1 1 1) in fcc Cu"], "definition": "A segregation energy is that of the cell with the guest at a site, less that with it at the reference, 12.4 Å from the fault's middle. A negative one means that the fault binds the guest.", "method": "r²SCAN, with plane waves and PAW, in a fixed periodic cell of 156 sites, in which the faults lie 27 Å apart and the guest 8.8 Å from its images. The learned potential PET-MAD, which knows no charge, relaxed 15 starts, with the guest or its neighbours pushed off each site. r²SCAN relaxed every atom, from each ideal site, keeping each start's symmetry. The plane waves faded out smoothly about a cutoff of 450 eV, with Gaussian smearing of 0.2 eV, and energies are taken to zero width. It was relaxed on 4×4×1 k-points, and its energy is on 7×7×2. The DFT code's search for lower electronic states ran on each final structure, on the coarser mesh, and included magnetic ones. PBEsol and RPBE repeated the main sites as single points on r²SCAN's structures, at 390 and 390 eV. The structures were scaled by 0.997 for PBEsol and 1.027 for RPBE, which brings the pure host to that functional's own volume. There is no spin–orbit coupling, and no vibration or temperature. Neighbours are listed out to 3.08 Å, or to 1.22 times the nearest one's distance if that is more.", "known_errors": "No segregation energy has been checked directly. The changes that they imply in an intrinsic fault's energy missed their check against four measured alloys of Cu and Ag, with 5 to 10% of solute: all fell, as measured, but the median error was 75% (8 mJ/m²), and the three of Cu fell too far. Wider or longer cells, or denser k-meshes, moved the energies of ten substitutional solutes in nonmagnetic elemental metals by 0.005 eV (5%) on average, and at most by 0.02. Larger cells weren't tried in compounds. A search with three times the starts and no symmetry changed one of 13 cases drawn at random, none of them an interstitial, by over 0.01 eV. That was Ni in TiN, by 0.06, which can leave its site in several directions. A metal's expansion is an estimate, corrected by the finer mesh's stress and a guessed stiffness, and can differ by 0.05 Å from its relaxed structure's.", "segregation_energy_on_the_site_nearest_the_fault's_middle_eV": {"r2SCAN": -0.147, "PBEsol": -0.15, "RPBE": -0.116}, "agreement": "The methods agree on the sign. They span 0.034, or 25% of their mean size.", "sites": [{"height_ang": 0.0, "segregation_energy_eV": {"r2SCAN": -0.147, "PBEsol": -0.15, "RPBE": -0.116}, "r2SCAN": {"without_the_guest": {"stacking": "cubic", "neighbours_ang": "12 Cu at 2.529", "bader_charge_e": 0.0}, "neighbours_ang": "6 Cu at 2.599, 6 Cu at 2.625", "move_off_the_site_ang": 0.0, "bader_charge_e": -0.6, "segregation_on_the_coarser_mesh_eV": -0.125}}, {"height_ang": -2.07, "segregation_energy_eV": {"r2SCAN": -0.063, "PBEsol": -0.062, "RPBE": -0.056}, "r2SCAN": {"without_the_guest": {"stacking": "hexagonal", "neighbours_ang": "12 Cu at 2.530", "bader_charge_e": 0.0}, "neighbours_ang": "6 Cu at 2.603, 3 Cu at 2.619, 3 Cu at 2.627", "move_off_the_site_ang": 0.01, "bader_charge_e": -0.6, "segregation_on_the_coarser_mesh_eV": -0.048}}, {"height_ang": -4.14, "segregation_energy_eV": {"r2SCAN": -0.082}, "r2SCAN": {"without_the_guest": {"stacking": "cubic", "neighbours_ang": "9 Cu at 2.528, 3 Cu at 2.532", "bader_charge_e": 0.0}, "neighbours_ang": "3 Cu at 2.578, 6 Cu at 2.601, 3 Cu at 2.673", "move_off_the_site_ang": 0.07, "bader_charge_e": -0.6, "segregation_on_the_coarser_mesh_eV": -0.067}}, {"height_ang": -10.33, "segregation_energy_eV": {"r2SCAN": -0.003}, "r2SCAN": {"without_the_guest": {"stacking": "cubic", "neighbours_ang": "12 Cu at 2.528", "bader_charge_e": 0.0}, "neighbours_ang": "6 Cu at 2.601, 6 Cu at 2.624", "move_off_the_site_ang": 0.0, "bader_charge_e": -0.61, "segregation_on_the_coarser_mesh_eV": 0.004}}, {"height_ang": -12.39, "role": "the reference", "stands_at_eV": 0.0, "r2SCAN": {"without_the_guest": {"stacking": "cubic", "neighbours_ang": "12 Cu at 2.528", "bader_charge_e": 0.0}, "neighbours_ang": "6 Cu at 2.600, 6 Cu at 2.624", "move_off_the_site_ang": 0.0, "bader_charge_e": -0.6}}], "change_in_the_fault's_energy_for_each_percent_of_those_sites_mJ_per_m2": {"about": "It's an estimate for dilute guests spread at random, with no segregation. One part sums the energies on the 5 atomic planes of Cu nearest the fault, and is uncertain by about 0.7, from the reference alone. The other is from the fault's own stress, as each per cent changes the lattice by +0.251%, taken as alike along all axes.", "r2SCAN": -11.8, "its_parts": {"from_the_sites": -12.6, "from_the_lattice": 0.8}}, "relaxation_volume_at_the_reference_from_the_cell's_pressure_r2SCAN_ang3": 8.6, "clean_fault_r2SCAN": {"energy_mJ_per_m2": 52.7, "expansion_along_the_normal_ang": 0.01, "volume_for_each_site_ang3": 11.43}, "perfect_crystal_r2SCAN": {"space_group": "Fm-3m (225)", "unstrained_cell_to_which_the_indices_refer": {"a_ang": 3.576, "b_ang": 3.576, "c_ang": 3.576, "alpha": 90.0, "beta": 90.0, "gamma": 90.0}, "bulk_modulus_at_fixed_shape_and_sites_GPa": 162}, "structures_r2SCAN": {"about": "The atoms are those nearest the guest, in Å from it, with z along the fault's normal.", "cell_ang": [[7.585, -4.379, 0.0], [0.0, 8.759, 0.0], [0.0, 0.0, 26.848]], "at_a_height_of_0.0_ang": ["Cl 0.000 0.000 0.000", "Cu 1.299 2.251 0.000", "Cu 2.599 0.000 0.000", "Cu -1.299 -2.251 0.000", "Cu 1.299 -2.251 0.000", "Cu -2.599 0.000 0.000", "Cu -1.299 2.251 0.000", "Cu -1.302 -0.752 -2.152", "Cu 0.000 1.503 -2.152", "Cu -1.302 0.752 2.152", "Cu 1.302 -0.752 -2.152", "Cu 0.000 -1.503 2.152", "Cu 1.302 0.752 2.152", "Cu -2.535 -1.463 2.092", "Cu 2.535 1.463 -2.092", "Cu 2.535 -1.463 2.092", "Cu 0.000 -2.927 -2.092", "Cu 0.000 2.927 2.092", "Cu -2.535 1.463 -2.092", "Cu 0.000 0.000 -4.162", "Cu 0.000 0.000 4.162", "Cu 3.793 2.190 0.000", "Cu 0.000 4.379 0.000", "Cu 3.793 -2.190 0.000", "Cu -1.268 3.651 -2.086", "Cu -2.528 2.924 2.086", "Cu 2.528 -2.924 -2.086", "Cu 1.268 -3.651 2.086"], "at_the_reference": ["Cl 0.000 0.000 0.000", "Cu 1.300 2.252 0.001", "Cu 2.600 0.000 0.001", "Cu -1.300 -2.252 0.001", "Cu 1.300 -2.252 0.001", "Cu -2.600 0.000 0.001", "Cu -1.300 2.252 0.001", "Cu 1.303 0.752 -2.149", "Cu 0.000 -1.504 -2.149", "Cu -1.303 0.752 -2.149", "Cu -1.303 -0.752 2.151", "Cu 1.303 -0.752 2.151", "Cu 0.000 1.504 2.151", "Cu -2.535 -1.463 -2.085", "Cu 2.535 -1.463 -2.085", "Cu 0.000 2.927 -2.085", "Cu 2.535 1.463 2.087", "Cu 0.000 -2.927 2.087", "Cu -2.535 1.463 2.087", "Cu 3.793 2.190 0.001", "Cu 0.000 -4.379 0.001", "Cu -3.793 2.190 0.001", "Cu 1.267 -3.652 -2.083", "Cu -2.529 2.923 -2.083", "Cu 2.529 -2.923 2.085", "Cu -1.267 3.652 2.085", "Cu -1.267 -0.732 -4.160", "Cu 1.267 -0.732 -4.160", "Cu 0.000 1.463 -4.160", "Cu 1.267 0.732 4.162"]}, "run_times": ["r²SCAN relaxation of the perfect crystal, in the DFT code (1 atoms): 12 s on 8 vCPUs (AMD EPYC).", "r²SCAN relaxation of a fault, with single points of it and of the perfect crystal, in the DFT code (13 atoms): 270 s on 16 vCPUs (AMD EPYC).", "a search of a guest's sites and forms on the learned potential PET-MAD (156 atoms): 73 s on 16 vCPUs (Intel Xeon).", "r²SCAN runs of the wide cell without a guest, in the DFT code, 2 runs (156 atoms): 95 to 492 s each on 16 vCPUs (Intel Xeon, Intel Xeon 6975P-C).", "r²SCAN relaxation and single point of a guest at one site, in the DFT code, 5 runs (156 atoms): 1,147 to 4,015 s each on 16 vCPUs (AMD EPYC 9755, Intel Xeon, Intel Xeon 6975P-C).", "PBEsol search for the perfect crystal's volume, in the DFT code (1 atoms): 4 s on 8 vCPUs (AMD EPYC).", "PBEsol single points on r²SCAN's structures, in the DFT code, 3 runs (156 atoms): 429 to 671 s each on 16 vCPUs (AMD EPYC, AMD EPYC 9755, Intel Xeon).", "RPBE search for the perfect crystal's volume, in the DFT code (1 atoms): 6 s on 8 vCPUs (AMD EPYC).", "RPBE single points on r²SCAN's structures, in the DFT code, 3 runs (156 atoms): 421 to 1,121 s each on 16 vCPUs (AMD EPYC, Intel Xeon)."]}